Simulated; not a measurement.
{"material": "amorphous Si₆₀Al₃₄Na₆ oxide", "family": "silicate glasses and oxynitrides", "design": {"base": "Si", "second": "Na", "second_percent": 6, "third": "Al", "third_percent": 34, "fourth": null, "fourth_percent": 0, "nitrogen": 0}, "nominal_atomic_percent": {"Al": 12.41, "Na": 2.19, "O": 63.5, "Si": 21.9}, "method": "One cell of this glass, which learned potentials quenched from the melt and DFT then relaxed. One cell's values scatter about the glass's. Springs kept the hot anions from pairing. So fast a quench leaves more disorder than a real glass has, and the composition may really crystallise or unmix. VASP then calculated the cells in r²SCAN+rVV10 at one k-point, without spin. A cell counts as relaxed if no force is over 0.15 eV/Å. A learned potential proposes how the ions follow a strain or a field, and directions in which it slides are pinned. That can leave one cell's modulus a fifth too high. The moduli are Voigt's averages, an upper bound. Neighbours are counted within 1.32 times the cation's usual distance to its three nearest anions, and their means are over the cations. The mean bond length averages each kind of bond's median. The formation energy is from the elements' crystals and molecules, whose runs had their own cutoff and k-meshes, with no correction. The electrons' responses are plain r²SCAN's. The spectrum is of independent electrons on a finer mesh, with the empty bands raised by HSE06's shift. Tauc's line is fitted where α is 30,000 to 200,000 per cm, and no gap is given where it ends well below the cells' lowest transitions. The index is at 633 nm, from ε∞ in a finite field, with that spectrum's dispersion.", "check_against_measurements": {"summary": "Against measurements on dense films and bulk glasses of oxides and oxynitrides, this method's mean error, and its root-mean-square error in a change, were: density 1% low and 5% (45 cases); Young's modulus 18% low and 21% (29 cases); index 1% high and 3% (34 cases); dielectric constant κ 3% low and 37% (76 cases); Tauc gap 13% low and 23% (31 cases, and 1 with no value). Over amorphous materials of all sorts, they were 1% high and 2% for 50 bond lengths, and 1% high and 13% for 53 coordination numbers. No formation energy or thermal conductivity was compared.", "properties": {"density": {"bar": "met", "least_change_taken_as_resolved": "12%"}, "Young's modulus": {"bar": "missed, with an error in a change of 21% (23% among films), against a bar of 11% and 64% for predicting no change", "least_change_taken_as_resolved": "26%"}, "refractive index": {"bar": "missed, with an error in a change of 4.1% among films, against a bar of 3.5% and 19% for predicting no change", "least_change_taken_as_resolved": "7%"}, "dielectric constant κ": {"bar": "missed, with an error in a change of 37% (45% among films), against a bar of 15% and 90% for predicting no change", "least_change_taken_as_resolved": "57%"}, "Tauc gap": {"bar": "missed, with an error in a change of 23%, against a bar of 9% and 39% for predicting no change", "least_change_taken_as_resolved": "26%"}, "mean bond length": {"bar": "missed, with an error in a change of 2.7% among films, against a bar of 2% and 22% for predicting no change", "least_change_taken_as_resolved": "4%"}, "mean coordination number": {"bar": "missed, with an error in a change of 13% (15% among films), against a bar of 10% and 69% for predicting no change", "least_change_taken_as_resolved": "17%"}}}, "atoms_in_the_cell": {"Al": 12, "Na": 2, "O": 61, "Si": 21}, "density_g_per_cm3": 2.307, "youngs_modulus_gpa": 65.047, "mean_coordination": 4.2, "mean_bond_length_angstrom": 1.747, "formation_energy_ev_per_atom": -2.992, "static_dielectric_constant": 4.613, "refractive_index": 1.486, "tauc_gap_ev": 6.495, "bulk_modulus_gpa": 36.261, "shear_modulus_gpa": 27.08, "electronic_dielectric_constant": 2.182, "hse06_gap_between_levels_at_gamma_ev": 5.896, "failures": [], "structure_from_the_learned_potential": {"cubic_cell_side_angstrom": 11.17, "positions_angstrom": {"Al": [[4.893, 1.522, 10.335], [11.065, 0.149, 9.23], [3.389, 9.322, 9.564], [2.534, 3.119, 3.443], [1.558, 5.283, 7.922], [5.311, 7.807, 5.271], [8.027, 10.429, 3.281], [3.795, 9.076, 3.186], [3.106, 6.955, 10.973], [6.101, 5.016, 6.809], [0.83, 9.633, 0.08], [2.555, 0.325, 7.431]], "Na": [[2.95, 3.446, 6.527], [5.176, 1.279, 3.062]], "O": [[4.096, 10.245, 1.939], [8.52, 8.825, 0.303], [8.865, 1.414, 5.715], [3.783, 1.475, 7.264], [1.061, 3.903, 3.812], [9.256, 8.852, 6.635], [1.301, 4.984, 6.228], [0.056, 9.736, 1.563], [5.563, 0.854, 0.651], [5.105, 3.706, 7.336], [4.131, 9.357, 4.993], [3.898, 3.748, 4.433], [0.603, 6.421, 8.813], [5.85, 6.256, 8.016], [2.17, 10.713, 5.854], [4.232, 7.9, 6.825], [6.989, 0.304, 4.246], [2.749, 5.269, 11.065], [9.265, 0.158, 2.518], [0.19, 1.277, 1.674], [0.334, 1.384, 5.8], [1.153, 0.664, 8.245], [6.858, 8.316, 5.702], [5.851, 9.302, 11.163], [8.311, 9.509, 8.986], [7.424, 10.788, 6.857], [10.095, 4.495, 5.225], [10.651, 9.637, 9.976], [6.192, 1.752, 6.2], [4.08, 7.301, 1.178], [0.43, 10.888, 3.81], [1.181, 3.67, 8.576], [3.91, 2.892, 10.543], [4.002, 10.783, 10.367], [9.49, 7.174, 9.779], [10.084, 2.641, 7.713], [8.807, 6.695, 5.116], [5.812, 1.572, 8.889], [3.069, 9.798, 7.859], [5.141, 7.879, 3.404], [10.688, 1.855, 10.063], [1.415, 2.978, 0.075], [9.587, 5.898, 7.458], [2.193, 8.421, 3.215], [2.435, 1.477, 4.087], [7.664, 4.572, 6.294], [1.123, 0.157, 10.749], [10.074, 4.511, 9.61], [8.813, 9.14, 4.097], [5.174, 5.393, 2.766], [6.71, 7.197, 1.373], [3.187, 3.362, 1.861], [0.494, 6.465, 4.225], [1.877, 8.097, 5.805], [2.159, 8.605, 10.719], [5.34, 5.888, 5.359], [3.224, 5.704, 7.998], [4.042, 7.65, 9.484], [9.872, 0.066, 7.747], [3.097, 6.264, 4.267], [6.898, 9.77, 2.165]], "Si": [[10.879, 3.234, 9.003], [8.663, 10.04, 7.514], [9.007, 5.38, 6.032], [5.266, 2.124, 7.479], [10.81, 11.048, 2.402], [7.054, 8.744, 0.968], [3.054, 9.116, 6.246], [2.882, 3.7, 0.315], [1.843, 7.323, 4.339], [4.95, 10.527, 0.598], [9.234, 8.725, 10.049], [1.342, 0.556, 4.801], [10.148, 1.432, 6.668], [7.357, 0.785, 5.72], [0.632, 1.616, 0.185], [0.446, 4.932, 4.86], [4.358, 5.253, 4.188], [5.306, 6.862, 2.109], [10.226, 6.013, 8.92], [4.363, 6.797, 8.082], [8.418, 8.233, 5.332]]}}, "structure_relaxed_by_dft": {"cubic_cell_side_angstrom": 11.169, "positions_angstrom": {"Al": [[4.879, 1.496, 10.328], [11.07, 0.141, 9.233], [3.402, 9.33, 9.569], [2.538, 3.105, 3.439], [1.568, 5.281, 7.929], [5.308, 7.813, 5.273], [8.01, 10.43, 3.266], [3.79, 9.091, 3.201], [3.108, 6.955, 10.963], [6.095, 5.018, 6.807], [0.833, 9.624, 0.084], [2.56, 0.323, 7.43]], "Na": [[2.94, 3.442, 6.519], [5.244, 1.374, 3.016]], "O": [[4.086, 10.244, 1.94], [8.506, 8.835, 0.292], [8.875, 1.407, 5.714], [3.783, 1.473, 7.239], [1.073, 3.895, 3.824], [9.273, 8.861, 6.61], [1.303, 4.983, 6.239], [0.051, 9.733, 1.563], [5.573, 0.86, 0.651], [5.097, 3.709, 7.33], [4.13, 9.353, 5.003], [3.894, 3.744, 4.434], [0.607, 6.42, 8.813], [5.861, 6.259, 8.018], [2.17, 10.706, 5.854], [4.235, 7.898, 6.826], [6.99, 0.306, 4.241], [2.754, 5.268, 11.06], [9.249, 0.157, 2.501], [0.201, 1.267, 1.678], [0.347, 1.386, 5.808], [1.158, 0.655, 8.249], [6.862, 8.303, 5.714], [5.839, 9.3, 11.146], [8.306, 9.499, 8.969], [7.427, 10.787, 6.852], [10.099, 4.485, 5.236], [10.648, 9.634, 9.98], [6.202, 1.763, 6.201], [4.074, 7.302, 1.175], [0.403, 10.883, 3.823], [1.189, 3.671, 8.584], [3.904, 2.874, 10.537], [4.003, 10.801, 10.368], [9.485, 7.172, 9.776], [10.09, 2.641, 7.716], [8.811, 6.688, 5.111], [5.804, 1.564, 8.884], [3.08, 9.797, 7.862], [5.135, 7.887, 3.41], [10.694, 1.85, 10.064], [1.411, 2.98, 0.076], [9.579, 5.898, 7.46], [2.189, 8.434, 3.24], [2.428, 1.462, 4.072], [7.657, 4.568, 6.295], [1.127, 0.149, 10.749], [10.076, 4.511, 9.615], [8.789, 9.135, 4.077], [5.167, 5.401, 2.774], [6.706, 7.201, 1.379], [3.188, 3.354, 1.857], [0.489, 6.458, 4.231], [1.867, 8.09, 5.829], [2.167, 8.604, 10.717], [5.333, 5.893, 5.364], [3.231, 5.704, 7.995], [4.04, 7.652, 9.484], [9.881, 0.063, 7.749], [3.089, 6.266, 4.273], [6.876, 9.786, 2.145]], "Si": [[10.883, 3.231, 9.01], [8.673, 10.04, 7.502], [9.004, 5.374, 6.032], [5.264, 2.125, 7.474], [10.798, 11.043, 2.403], [7.041, 8.744, 0.958], [3.052, 9.114, 6.257], [2.885, 3.696, 0.307], [1.834, 7.327, 4.354], [4.957, 10.533, 0.612], [9.228, 8.724, 10.041], [1.338, 0.546, 4.801], [10.155, 1.429, 6.674], [7.358, 0.788, 5.716], [0.638, 1.611, 0.189], [0.451, 4.926, 4.868], [4.35, 5.255, 4.195], [5.296, 6.869, 2.112], [10.225, 6.011, 8.919], [4.371, 6.797, 8.085], [8.419, 8.228, 5.323]]}}, "run_times": ["melt and quench on the learned potential PET-MAD-S 1.6 (with VASP's single points, to correct its pressure), 6 runs (96 to 103 atoms): 2,847 to 5,364 s each on 4 vCPUs (AMD EPYC, Intel Xeon).", "r²SCAN+rVV10 relaxation in VASP, 6 runs (96 to 103 atoms): 408 to 858 s each on 16 vCPUs (AMD EPYC, Intel Xeon).", "r²SCAN response to a field in VASP, 4 runs (96 to 99 atoms): 804 to 1,658 s each on 16 vCPUs (AMD EPYC, Intel Xeon).", "r²SCAN+rVV10 force constants in VASP, 4 runs (96 to 99 atoms): 653 to 2,491 s each on 16 vCPUs (AMD EPYC, Intel Xeon).", "r²SCAN+rVV10 elastic constants in VASP, 6 runs (96 to 103 atoms): 1,781 to 2,456 s each on 16 vCPUs (AMD EPYC).", "HSE06 levels in VASP, 4 runs (96 to 99 atoms): 117 to 252 s each on 16 vCPUs (AMD EPYC, Intel Xeon).", "r²SCAN optical spectrum in VASP, 4 runs (96 to 99 atoms): 445 to 656 s each on 16 vCPUs (AMD EPYC, Intel Xeon).", "r²SCAN response to a field in VASP (again, by damped steps, as the Born charges had missed their sum rule), 2 runs (96 atoms): 698 to 1,659 s each on 16 vCPUs (Intel Xeon)."]}